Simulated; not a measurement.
{"formula": "Zr2TiAg", "space_group": "P4/mmm", "property": "relaxed structure and formation energy", "method": {"name": "r²SCAN", "program": "dft", "known_error": "On alloys and other crystals with few anions or none in our tests, it missed measured formation enthalpies by 0.05 eV per atom and volumes by 1.5% on average. Its competing phases and elements may have used any of our builds. Put on one zero, their energies agreed within 0.13 meV per atom in nine of ten, but about one magnetic run in fifty ended in another state."}, "notes": ["A learned potential took the relaxation's first steps, and DFT finished it. No distortion of lower symmetry was looked for, except any that an order of spins or orbitals brings, so the crystal may be unstable against one.", "The hull is built from a list of measured and predicted phases of these elements, in the same method. Most of those were relaxed by a learned potential and then loosely by DFT, which in a few left the potential's cell as it was.", "In our tests the cohesive energies of 22 transition metals missed by 0.4 eV per atom on average, and a compound carries its elements' errors in proportion.", "The states at the Fermi level are averaged over about 0.1 eV.", "The formation energy is relative to ω-Zr (lower in r²SCAN than its usual form), ω-Ti (lower in r²SCAN than its usual form) and fcc Ag.", "Our list of phases has no other structure of this formula, so none was compared."], "structure": {"cell": {"a": 3.105, "c": 8.33}, "sites": [["Zr", "2g", 0, 0, 0.2456], ["Ti", "1c", 0.5, 0.5, 0], ["Ag", "1d", 0.5, 0.5, 0.5]], "relaxed_in": "r²SCAN", "before_relaxation": {"source": "a calculated one from the Alexandria database", "space_group": "P4/mmm", "cell": {"a": 3.113, "c": 8.357}, "sites": [["Zr", "2g", 0, 0, 0.2433], ["Ti", "1c", 0.5, 0.5, 0], ["Ag", "1d", 0.5, 0.5, 0.5]]}}, "values": {"formation_energy_eV_per_atom": -0.049, "energy_above_hull_meV_per_atom": 24, "cohesive_energy_eV_per_atom": 4.78, "band_gap_eV": 0.0, "states_at_fermi_level_per_eV_per_atom": 0.8, "unenhanced_sommerfeld_coefficient_mJ_per_K2_per_mol_of_atoms": 1.89, "density_g_per_cm3": 6.99, "volume_Å3_per_atom": 20.08, "magnetic_order": "none", "dimensions_of_bonding": 3, "is_polar": false, "nearest_neighbours_Å": {"Zr–Ti": 3.0, "Zr–Ag": 3.05}, "neighbours": {"Zr": "4 Ti at 3.00 Å, 4 Ag at 3.05 Å and 4 Zr at 3.11 Å [cuboctahedron]", "Ti": "8 Zr at 3.00 Å and 4 Ti at 3.11 Å [cuboctahedron]", "Ag": "8 Zr at 3.05 Å and 4 Ag at 3.11 Å [cuboctahedron]"}, "lowest_mixture_of_other_formulas": [{"formula": "Zr2Ag", "space_group": "I4/mmm", "share_of_atoms": 0.75, "formation_energy_eV_per_atom": -0.097, "structure_is_from": "the Materials Project"}, {"formula": "Ti", "share_of_atoms": 0.25}], "energy_above_that_mixture_meV_per_atom": 24}, "notes_on_the_results": {"notes": ["No lower state came from starting with parallel or opposed spins."]}, "run_times": {"relaxation_and_ground_state": ["The learned potential PET-MAD, first guess at the structure, which DFT may not use (4 atoms): 14 s on 4 vCPUs (AMD EPYC).", "r²SCAN single point, 18 runs: from 6 s (4 atoms, 384 k-points, light settings) to 21 s (8 atoms, 243 k-points, spin-polarised, light settings) on 4 vCPUs (AMD EPYC), summing to 3.6 min.", "r²SCAN relaxation (4 atoms, 432 k-points, 7 steps): 15 s on 4 vCPUs (AMD EPYC).", "r²SCAN relaxation (4 atoms, 2,560 k-points, 5 steps): 13 s on 16 vCPUs (AMD EPYC).", "r²SCAN single point with band energies (4 atoms, 588 k-points, bands at 256 k-points): 13 s on 4 vCPUs (AMD EPYC).", "Together these used 21 vCPU-minutes."]}}